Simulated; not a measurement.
{"formula": "CuAuS4", "space_group": "P2/c", "property": "band gap", "method": {"name": "HSE06, without phonons or spin–orbit coupling, but for the values that name the coupling", "program": "dft", "known_error": "In our tests on 80 compounds of Cu or Ag, HSE06 missed the measured gap by 0.35 eV on average, and was usually too narrow."}, "notes": ["HSE06's band edges were sought on its k-mesh, at points where the ground state's bands lie at or near their edges, and where its own levels pointed to a narrower gap. So a place that symmetry doesn't fix is usually taken from those bands, and is only rough.", "The change that spin–orbit coupling makes to the gap is from HSE06 made self-consistent with it.", "Coordinates of k are in the reciprocal axes of the conventional cell."], "structure": {"cell": {"a": 7.634, "b": 4.256, "c": 8.41, "beta": 123.22}, "sites": [["Cu", "2e", 0, 0.0489, 0.25], ["Au", "2b", 0.5, 0.5, 0], ["S", "4g", 0.1952, 0.3904, 0.1919], ["S", "4g", 0.2803, 0.1353, 0.0341]], "relaxed_in": "r²SCAN", "starting_structure": "a calculated one from the Alexandria database"}, "values": {"band_gap_eV": 0.67, "gap_type": "indirect", "valence_top_at": "near k = (0.01, 0.5, 0.43)", "conduction_bottom_at": "zone-boundary point k = (0, 0.5, 0)", "least_direct_gap_eV": 1.09, "least_direct_gap_at": "zone-boundary point k = (0, 0.5, 0)", "band_gap_with_spin_orbit_eV": 0.7, "least_direct_gap_with_spin_orbit_eV": 1.12}, "ground_state": {"method": "r²SCAN", "program": "dft", "energy_above_hull_meV_per_atom": 37, "band_gap_eV": 0.17, "band_gap_with_spin_orbit_eV": 0.19, "magnetic_order": "none"}, "run_times": {"this_property": ["HSE06 single point with band energies, 2 runs (12 atoms): 11 s (16 k-points, bands at 1 k-point) and 30 s (80 k-points, bands at 5 k-points) on 16 vCPUs (AMD EPYC).", "HSE06 single point (12 atoms, 80 k-points): 27 s on 16 vCPUs (AMD EPYC).", "HSE06+SOC single point with band energies (12 atoms, 16 k-points, bands at 1 k-point): 47 s on 16 vCPUs (AMD EPYC).", "Together these used 31 vCPU-minutes."]}}